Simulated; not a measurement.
{"formula": "Bi2NiRuO8", "space_group": "Cmmm", "property": "magnetic ordering temperature, exchange couplings and magnons", "method": {"name": "r²SCAN linear response, with a classical Monte Carlo", "program": "The DFT code and UppASD 6.0.2"}, "notes": ["These values belong to the calculated collinear order, which may well not be the real one, and another order would have others.", "The spins are turned slightly, with all the electrons free to relax, and the energy is mapped on E = −Σ J e·e over pairs of unit vectors, so a positive J favours parallel spins.", "The response leaves out the U with which the crystal was relaxed.", "The model leaves out anisotropy, which can hold a collinear order against a small gain.", "The Curie–Weiss temperature is much rougher than an ordering temperature, and can have the wrong sign where couplings compete.", "A coupling's neighbours are the number of such pairs that an atom of its first site has, on average.", "The values leave out spin–orbit coupling.", "The remaining notes are on the crystal's structure and ground state.", "The magnetic orders were compared without spin–orbit coupling, which is strong on Ru, and can change which is lowest.", "r²SCAN+U can choose the wrong magnetic order, or give one to a crystal that really has none."], "caution": "Some of these results are doubtful; see the notes after them.", "values": {"neel_temperature_K": null, "mean_field_temperature_K": null, "curie_weiss_temperature_K": -109, "model_keeps_the_order": false, "magnon_bandwidth_meV": null, "mean_spins_with_what_they_induce_μB": {"Ni": 1.89, "Ru": 2.14}, "chief_couplings": [{"pair": "Ni–Ru", "distance_Å": 3.31, "neighbours": 2, "spins": "opposed", "J_meV": -0.15}, {"pair": "Ni–Ru", "distance_Å": 5.75, "neighbours": 4, "spins": "parallel", "J_meV": -0.39}, {"pair": "Ni–Ru", "distance_Å": 5.75, "neighbours": 4, "spins": "opposed", "J_meV": -0.25}, {"pair": "Ni–Ru", "distance_Å": 7.4, "neighbours": 4, "spins": "parallel", "J_meV": 1.37}, {"pair": "Ni–Ni", "distance_Å": 4.71, "neighbours": 2, "spins": "parallel", "J_meV": -3.39}, {"pair": "Ni–Ni", "distance_Å": 4.71, "neighbours": 2, "spins": "opposed", "J_meV": -1.02}, {"pair": "Ni–Ni", "distance_Å": 6.69, "neighbours": 2, "spins": "opposed", "J_meV": -6.88}, {"pair": "Ru–Ru", "distance_Å": 4.71, "neighbours": 4, "spins": "half opposed", "J_meV": -3.16}, {"pair": "Ru–Ru", "distance_Å": 6.62, "neighbours": 2, "spins": "opposed", "J_meV": -6.02}, {"pair": "Ru–Ru", "distance_Å": 6.62, "neighbours": 2, "spins": "parallel", "J_meV": -3.8}, {"pair": "Ru–Ru", "distance_Å": 6.69, "neighbours": 2, "spins": "opposed", "J_meV": -2.48}]}, "structure": {"cell": {"a": 6.623, "b": 6.685, "c": 6.612}, "sites": [["Bi", "4k", 0, 0, 0.246], ["Ni", "2b", 0.5, 0, 0], ["Ru", "2c", 0.5, 0, 0.5], ["O", "4i", 0, 0.2033, 0], ["O", "4j", 0, 0.2071, 0.5], ["O", "8o", 0.3179, 0, 0.2627]], "relaxed_in": "r²SCAN+U (U = 2.4 eV on Ni)", "starting_structure": "a calculated one from the Alexandria database"}, "ground_state": {"method": "r²SCAN+U", "program": "dft", "energy_above_hull_meV_per_atom": 55, "magnetic_order": "antiferromagnetic"}, "notes_on_the_results": {"notes": ["In this calculation it is an insulator, with a gap of 0.24 eV. That is judged on a k-mesh, between whose points so narrow a gap may close.", "All of one atom's couplings add up to: Ni +18.1, Ru +16.6 meV. In such a sum each counts as positive where it favours this order. The model fades them out between 7 and 14 Å, and each sum is of the faded ones, though the chief couplings are given whole. Couplings that aren't listed change these sums markedly. Pairs that the crystal's symmetry relates have different couplings in this order, which no Heisenberg model on a rigid lattice would give. The couplings are therefore averaged, and then add up to: Ni +24.3, Ru +15.2 meV. In the model, parallel spins lie 24 meV per spin above this order, with the structure held.", "Cooled in UppASD, the model ends in a spiral or canted state, 1.5 meV per spin below this order. That gain is 13.1% of the cooled state's energy. In that state the Ru–Ru pairs at 6.62 Å that are parallel in this order have a mean cosine of −0.76, and the Ni–Ru pairs at 7.40 Å that are parallel in this order have a mean cosine of +0.35. That is for the averaged couplings. With those that were calculated, a small turn lowers this order's energy markedly, so a canted state or another order may lie lower.", "In a classical Monte Carlo (UppASD) the cooled state orders at 59 K, against 94 K in mean field. Since that state isn't the collinear order that was calculated, neither of its temperatures is given as a value. Couplings from small turns may not hold so far from the calculated order, so they suggest only that turning some spins would lower it.", "The response is on a k-mesh of 96 points, with a smearing of 0.05 eV.", "With the same couplings, quantum spins that all had one S would have mean-field and Curie–Weiss temperatures (S + 1)/S times as large as these classical ones. But the model's moments differ in size, and if the real spins do too, no such factor holds.", "For Cr, Mn, Fe and Ni, r²SCAN's couplings are usually too strong (judging by Alaei et al., arXiv:2504.15764). Classical spins order too low, which partly hides that in the temperature.", "The remaining notes are on the crystal's structure and ground state.", "In its magnetic order, a distortion shifts atoms by up to 0.03 Å, which is averaged out in the structure that is given.", "The crystal has moments on Ru, which has no U, and in our tests on such compounds so narrow a gap in r²SCAN+U was typically a seventh of HSE06's."]}, "run_times": {"this_property": ["r²SCAN single point (24 atoms, 48 k-points, spin-polarised, light settings): 16 s on 16 vCPUs (AMD EPYC).", "r²SCAN single point with exchange couplings (24 atoms, 96 k-points, spin-polarised): 13 min on 16 vCPUs (Intel Xeon).", "UppASD, classical Heisenberg Monte Carlo temperature scan with the model's ground state (4 spins and 288 couplings per cell, supercells of some thousands of spins): 4.5 min on 2 vCPUs (AMD EPYC).", "Together these used 3.7 vCPU-hours."]}}